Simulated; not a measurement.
{"molecule": "W(OH)3", "what": "The cross section and rate for the ionisation of trihydroxotungsten by electrons, with its polarisability, in the gas", "formula": "H3O3W", "ligands": {"OH": "hydroxo"}, "about": "Each species is calculated as one molecule in vacuum, in its lowest form found. Molecules are chosen to fill series, and some have never been made.", "series": ["The ions of M(OH)3, in the gas", "The ions of WX3, in the gas", "The ions of WF₃₋ₙ(OH)ₙ, in the gas", "The ions of WCl₃₋ₙ(OH)ₙ, in the gas", "The ions of W(OH)ₙ, in the gas"], "method": {"structure": "The lowest form found of the neutral, a quartet, from starts that the learned potential OrbMol-v2 proposed. It was relaxed in ωB97X-D3(BJ), in PySCF.", "cross_section": "The binary-encounter-Bethe (BEB) model of Kim and Rudd (Phys. Rev. A 50, 3954), a formula with no fitted constant, on the binding and kinetic energies of Hartree–Fock orbitals from PySCF 2.15.1. Those are in def2-TZVP. The level with the largest share (93%) of the orbital that ωB97X-D3(BJ)'s ion lacks is moved to ωB97M-V's vertical ionisation energy, as is any that lies above that, and the others keep Hartree–Fock's energies, which are often too deep. The rates depend strongly on those levels, so they're rougher than the peak. It's the total over all the ions that a collision gives, but leaves out excitation followed by autoionisation. Orbitals of like energies are listed together. Atoms beyond Ne have that basis uncontracted, and SBKJC core potentials, after Huo and Kim (Chem. Phys. Lett. 319, 576). Ionisation from those cores is left out.", "on_G₀W₀'s_levels": "The same sum, on ωB97X-D3(BJ)'s orbitals in that basis, with their binding energies from PySCF's G₀W₀ (density-fitted, by analytic continuation), and with no level moved. Each estimates a band of the photoelectron spectrum, without spin–orbit coupling, though beyond about 20 eV a real band often breaks up into satellites. Levels that DFT puts deeper than 40 eV only keep DFT's energies, and are marked so. A level's make-up is Löwdin's, in the free atoms' orbitals. Each spin has levels of its own, which only roughly stand for the ion's multiplets.", "dipole_and_polarisability": "ωB97M-V without its VV10 term, in PySCF, with all electrons in x2c-TZVPPall and diffuse functions. The polarisability is the electronic part alone, from the dipole in small static fields."}, "checks_against_measurements": ["On 1 measured peak cross section of a transition metal's compound, BEB on Hartree–Fock's levels is off by 0.30 Å² (2.0%), but that is too few to judge. BEB on G₀W₀'s levels is off by 9.7%.", "The rates, and the cross sections away from the peak, aren't checked.", "On 23 measured first photoelectron bands of transition metals' compounds (mostly closed shells), G₀W₀ is off by a mean of 0.25 eV (2.6%) and at most 0.7 eV, which passes the limit of 5% that was set beforehand. Their deeper levels aren't checked.", "On 16 measured polarisabilities (of hydrides, halides, three metallocenes and OsO4), ωB97M-V is off by a mean of 0.31 Å³ (3.6%), which passes the limit of 6% that was set beforehand, as do its trends. It had no case like this one, so this counts as unchecked."], "doubts": ["Some of these results are doubtful; see the notes after them."], "vertical_ionisation_energy_eV": {"ωB97M-V": 7.68, "PBE0-D3(BJ)": 7.7, "r²SCAN-D4": 7.55, "B2GP-PLYP-D3(BJ)": 7.59, "CCSD(T)": 7.67}, "Hartree–Fock_orbitals_[binding_eV,kinetic_eV,electrons]": [[9.6, 52.8, 2, "moved to the ionisation energy"], [9.9, 37.5, 1], [13.0, 59.3, 1], [13.5, 58.6, 4], [13.6, 59.6, 1], [14.6, 56.7, 3], [15.0, 55.3, 2], [15.2, 55.2, 1], [18.0, 53.7, 3], [18.6, 51.0, 3], [35.3, 74.1, 6], [50.3, 51.5, 1], [52.5, 49.7, 2], [56.2, 49.1, 3], [92.6, 37.0, 1], [95.6, 36.2, 1], [559.1, 794.4, 6]], "BEB_cross_section_Å²": {"8 eV": 0.0541, "10 eV": 0.418, "12 eV": 0.873, "15 eV": 1.69, "20 eV": 3.71, "30 eV": 6.79, "50 eV": 9.48, "70 eV": 10.3, "100 eV": 10.4, "200 eV": 8.75, "500 eV": 5.4, "1000 eV": 3.34}, "its_peak": {"eV": 86, "Å²": 10.5}, "BEB_rate_coefficient_for_Maxwellian_electrons_m³_per_s": {"kT = 2 eV": {"value": 4.9e-16, "with_the_methods'_highest_and_lowest_ionisation_energies": [4.9e-16, 5.3e-16]}, "kT = 3 eV": {"value": 2.9e-15, "with_the_methods'_highest_and_lowest_ionisation_energies": [2.8e-15, 3e-15]}, "kT = 5 eV": {"value": 1.5e-14, "with_the_methods'_highest_and_lowest_ionisation_energies": [1.5e-14, 1.5e-14]}, "kT = 10 eV": {"value": 7.1e-14, "with_the_methods'_highest_and_lowest_ionisation_energies": [7.1e-14, 7.2e-14]}}, "on_G₀W₀'s_levels": {"G₀W₀_levels_[binding_eV,kinetic_eV,electrons,make-up]": [[7.7, 53.5, 2, "80% W 5d"], [8.8, 32.8, 1, "66% W 5d, 32% W 6s"], [11.6, 61.9, 2, "99% O 2p"], [12.0, 59.8, 4, "96% O 2p"], [12.9, 56.4, 3, "82% O 2p"], [13.3, 55.8, 3, "77% O 2p"], [16.6, 55.4, 3, "70% O 2p"], [16.9, 53.3, 2, "69% O 2p"], [17.3, 51.7, 1, "69% O 2p"], [30.5, 74.7, 6, "74% O 2s"], [46.7, 50.9, 1, "100% W 5p", "DFT's"], [48.2, 49.7, 2, "96% W 5p", "DFT's"], [49.7, 49.5, 3, "98% W 5p", "DFT's"], [84.4, 37.2, 2, "98% W 5s", "DFT's"], [522.9, 793.9, 6, "100% O 1s", "DFT's"]], "BEB_cross_section_Å²": {"8 eV": 0.0578, "10 eV": 0.529, "12 eV": 1.06, "15 eV": 2.51, "20 eV": 5.01, "30 eV": 8.39, "50 eV": 11.3, "70 eV": 12.1, "100 eV": 12.1, "200 eV": 10.0, "500 eV": 6.1, "1000 eV": 3.76}, "its_peak": {"eV": 81, "Å²": 12.2}, "BEB_rate_coefficient_for_Maxwellian_electrons_m³_per_s": {"kT = 2 eV": 6.4e-16, "kT = 3 eV": 3.8e-15, "kT = 5 eV": 2e-14, "kT = 10 eV": 9e-14}, "agreement": "Its first level, at 7.65 eV, is 3% below ωB97M-V's vertical ionisation energy without its spin–orbit shift. Its peak is 17% above that on Hartree–Fock's levels, and its rate at kT = 3 eV is 33% above theirs."}, "in_ωB97M-V": {"dipole_moment_D": 1.11, "mean_polarisability_Å³": 8.37}, "atoms_in_ωB97X-D3(BJ)_Å": "W 0.000 0.000 0.000; O -1.255 1.380 0.427; H -1.062 2.035 1.105; O -0.050 -1.661 0.947; H -0.621 -2.385 0.671; O 1.345 0.316 -1.323; H 1.171 0.192 -2.261", "notes_on_the_results": {"doubts": ["The doublet of W(OH)3 lies too close to its quartet to be sure of its spin."]}, "run_times": ["ωB97X-D3(BJ) relaxations of a neutral species, with its vibrations, and its single points in four functionals and with spin–orbit coupling, and its ions at that structure, its Hartree–Fock orbitals and its dipole in small fields, in PySCF (7 atoms): 1,204 s on 4 vCPUs (AMD EPYC).", "ωB97X-D3(BJ) single points of a neutral and its cation, with the neutral's Hartree–Fock orbitals and G0W0 levels, in PySCF (7 atoms): 42 s on 4 vCPUs (Intel Xeon)."]}